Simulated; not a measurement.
{"material": "AlN with Mg on 33.3% of the cation sites and V on 16.7% of the cation sites, stress-free", "series": ["AlN with 16 Mg on cation sites and 8 X on cation sites, in a cell of 48 formula units, stress-free: the element X changes", "AlN with 2n Mg on cation sites and n V on cation sites, in a cell of 48 formula units, stress-free: the number n changes", "AlN with 16 X on cation sites and 8 V on cation sites, in a cell of 48 formula units, stress-free: the element X changes"], "method": "Plane-wave PAW DFT in our DFT code, with static nuclei, in a neutral periodic cell of 48 formula units, Al24Mg16V8N48. Structures were searched with the learned potential PET-MAD, which also proposed the steps, and relaxed on r²SCAN+rVV10's forces at the k-point (¼, ¼, ¼). Values in r²SCAN, PBEsol and LDA are each relaxed again in that functional, on its own lattice, and HSE06's are single points on the r²SCAN+rVV10 structures. Energies, gaps and charges are taken on four k-points that include Γ, after a search for lower electronic states, which also tries spin in the main method, and in the others if the gap is narrow. A gap is between the last filled and the first empty level there, a defect's included. The smooth cutoff is centred at 570 eV, or 510 eV in HSE06. The cell's size and c/a are free, and it keeps its hexagonal shape. The cations are in one fixed quasi-random arrangement. Coordinations are Hoppe's effective ones, with their weighted bond lengths. The dopants' and vacancies' sites aren't searched again in the reversed state, so it can differ in energy.", "known_errors": ["The checks against measurements give mean differences, for r²SCAN+rVV10 unless another method is named. Our marks were set beforehand. A value's is in brackets, and changes between compositions or stresses have to be within 50% of their size, with 80% going the right way.", "The polarisation, against the remanent one of AlScN, AlBN, AlYN, AlGdN, GaScN and ZnMgO films: 7% off on 15 values (mark 10%); the changes are 37% off; 6 of 6 go the right way. This met our marks.", "The steepest slope of a uniform reversal's energy against its polarisation, in stress-free cells, against alloy films' coercive fields: 4.0 times as large on 9 values (mark 50%). This missed our marks. In clamped AlScN it's 6 times. Films switch by nuclei and moving walls.", "That slope's relative changes, against those of coercive fields: the changes are 39% off; 12 of 14 go the right way. This met our marks.", "Barriers have no measured values. Other dopants weren't checked, nor the effects of vacancies.", "VASP's r²SCAN+rVV10 differs by 1% on 6 barriers (of 228 meV per formula unit on average).", "In undoped crystals, on 24 barriers (of 409 meV per formula unit on average), the differences from the RPA are 3% for r²SCAN+rVV10, 4% for r²SCAN, 8% for PBEsol, 4% for LDA and 2% for HSE06.", "The free path is searched twice, the second time harder, and the lower sound one is kept. ", "Our DFT code warns that the Berry phases' mesh is coarse, but 2×2×4 k-points changed 7 polarisations by 0.2% at most.", "Another quasi-random arrangement of the dopants changed 12 uniform barriers by 4% on average, and 19 meV per formula unit at most."], "starting_state": {"r²SCAN+rVV10": {"a_A": 3.212, "c_A": 5.014, "c_over_a": 1.561, "mean_u": 0.3876, "least_and_most_buckling_of_a_column_A": [0.37, 0.74], "volume_per_cation_site_A3": 22.4, "by_element": {"Al": {"coordination": 3.8, "bond_A": 1.891, "bader_charge_e": 2.49}, "V": {"coordination": 3.8, "bond_A": 1.819, "bader_charge_e": 1.99}, "Mg": {"coordination": 3.8, "bond_A": 2.035, "bader_charge_e": 1.7}, "N": {"coordination": 3.6, "bond_A": 1.907, "bader_charge_e": -2.14}}}, "gap_eV": {"r²SCAN+rVV10": 0.68, "HSE06": 1.5}}, "uniform_reversal": {"by the layered hexagonal structure": {"motion": "Each buckled layer flattens, and buckles the other way.", "no_band_to_a_reversed_state": "In r²SCAN+rVV10 the reversed state had 1 of its 24 columns turn back. It ended with a mean buckling of 0.55 Å the reversed way, 0 columns flat, and its atoms 0.10 Å rms sideways from their sites."}}, "run_times": ["one route's r²SCAN+rVV10 relaxations and elastic bands in our DFT code, with starts and steps from PET-MAD (96 atoms): 450 s on 8 vCPUs (Intel Xeon).", "r²SCAN+rVV10 single points in our DFT code, with a search for lower electronic states and Bader charges (96 atoms): 3,659 s on 8 vCPUs (Intel Xeon).", "the phases, bands and saddle relaxed again in r²SCAN, in our DFT code, with steps from PET-MAD (96 atoms): 127 s on 8 vCPUs (AMD EPYC).", "r²SCAN single points in our DFT code, with a search for lower electronic states (96 atoms): 689 s on 8 vCPUs (AMD EPYC).", "the phases, bands and saddle relaxed again in PBEsol, in our DFT code, with steps from PET-MAD (96 atoms): 199 s on 8 vCPUs (AMD EPYC).", "PBEsol single points in our DFT code, with a search for lower electronic states (96 atoms): 1,012 s on 8 vCPUs (Intel Xeon).", "the phases, bands and saddle relaxed again in LDA, in our DFT code, with steps from PET-MAD (96 atoms): 193 s on 8 vCPUs (AMD EPYC).", "LDA single points in our DFT code, with a search for lower electronic states (96 atoms): 457 s on 8 vCPUs (AMD EPYC).", "HSE06 single points in our DFT code, with a search for lower electronic states (96 atoms): 3,215 s on 16 vCPUs (Intel Xeon)."]}